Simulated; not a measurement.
{"property": "how strain changes a point defect's energies", "host": "B20 CoSi", "formula": "CoSi", "defect": "N on a site of Si", "symbol": "N_Si", "method": "Plane-wave PAW DFT in our DFT code, in a supercell of 128 sites with 4×4×4 k-points, Methfessel–Paxton smearing of 0.2 eV and the defect's own symmetry, at 0 K and without vibrations, dispersion or spin–orbit coupling. It started on that site and was rattled and relaxed, and no other site was searched. PBEsol relaxed the atoms to 0.005 eV/Å without strain, and to 0.01 at each strain of the series. r²SCAN and RPBE each moved the atoms again, without strain. Each method has its own lattice and elastic constants, and its cutoff's middle is 510 eV in PBEsol, 570 eV in r²SCAN and 510 eV in RPBE. Each relaxed cell was searched for lower electronic states of that symmetry. A strained one starts from the unstrained structure and magnetic order, so another form may come lower under strain. Dipoles come from the stress less the perfect supercell's, averaged over the defect's own symmetry.", "known_error": "On about 4×4×4 k-points the main method (PBEsol, or RPBE in Fe, Co and Ni) missed 63 measured volumes of solutes and vacancies in elemental metals by just over 25% of their mean size on average, with every clear sign right, which narrowly fails a mark that was set beforehand. It was worst in iron and for both vacancies that were checked, whose contractions came out about twice the measured ones. No compound was checked. The series' departures from straight lines depend on the k-mesh, and are unsure.", "definitions": "Strain and stress are positive in tension. The conventional cell's a lies along x and its b in the plane of x and y, and tensors are listed as xx, yy, zz, yz, xz and xy. The elastic dipole is minus the formation energy's slope in the strain, with the atoms' chemical potentials fixed. The relaxation volume is that energy's slope in the pressure, where 1 Å³ is 6.24 meV/GPa. It's the crystal's change of volume at a fixed number of sites. An atom's listed neighbours are only its nearest, and may leave out bonds that are over about a tenth longer. Under biaxial strain the crystal is a film on the named plane with a free face, and under uniaxial stress a bar along the named direction with free sides, both by linear elasticity.", "notes": ["At a biaxial strain of +2% in PBEsol, the defect may have changed its form, as an atom moved 0.33 Å."], "host_crystal": {"space_group": "P2_13", "a_b_c_Å": {"PBEsol": [4.385, 4.385, 4.385], "r²SCAN": [4.382, 4.382, 4.382], "RPBE": [4.458, 4.458, 4.458]}, "volume_per_atom_Å3": {"PBEsol": 10.54, "r²SCAN": 10.52, "RPBE": 11.08}, "bulk_modulus_GPa": {"PBEsol": 241, "r²SCAN": 246, "RPBE": 208}, "elastic_constants_in_PBEsol_GPa": {"C11": 406, "C12": 159, "C44": 131}}, "structure_in_PBEsol": {"point_group_within_0.04_Å": "3", "in_words": "One N has 3 Co at 1.85 Å, and lies 0.57 Å from a site of Si, which in the perfect crystal has 7 neighbours at a mean 2.35 Å.", "nearest_atoms_Å": ["N 0.00 0.00 0.00", "Co -1.73 0.33 -0.56", "Co 0.33 -0.56 -1.73", "Co -0.56 -1.73 0.33"]}, "change_in_the_cell's_moment_μB": {"PBEsol": 0.0, "r²SCAN": 2.1, "RPBE": 0.0}, "guest's_moment_μB": {"PBEsol": 0.0, "r²SCAN": 0.0, "RPBE": 0.0}, "Bader_charges_and_volumes_in_PBEsol": "N -0.85 e and 9.0 Å³; the perfect host's Co -0.54 e and 11.1 Å³; the perfect host's Si +0.54 e and 10.0 Å³", "elastic_dipole_eV": {"PBEsol": [0.2, 0.2, 0.2, 0.1, 0.1, 0.1], "r²SCAN": [3.1, 3.1, 3.1, 0.8, 0.8, 0.8], "RPBE": [1.3, 1.3, 1.3, 0.3, 0.3, 0.3]}, "relaxation_volume_Å3": {"PBEsol": 0.1, "r²SCAN": 2.0, "RPBE": 1.0}, "slopes_of_the_formation_energy": {"meV_per_%_of_biaxial_strain": {"(0 0 1)": {"PBEsol": -2, "r²SCAN": -38, "RPBE": -15}}, "meV_per_%_of_strain_under_uniaxial_stress": {"[1 0 0]": {"PBEsol": -1, "r²SCAN": -14, "RPBE": -5}}}, "agreement_of_the_methods": "Each of the defect's volumes and slopes has 3 methods. Of the 3 that aren't close to zero, they agree on every sign, and their range is a median 94% of the largest size. With PBEsol in VASP at 600 eV, on the same lattice, elastic constants and k-points, the relaxation volume of the defect is -0.1 Å³ against 0.1, which differs by 2% of the host's volume per atom. Its dipole's components change by up to 0.3 eV and its principal values by 0.3, of at most 0.3.", "series_in_PBEsol": {"hydrostatic_pressure": {"volume_change_%": [-1.5, 0.0, 1.5], "pressure_GPa": [3.76, 0.0, -3.48], "defect": {"change_in_formation_energy_meV": [-3, 0, -7], "mean_distance_from_N_to_its_3_nearest_Co_Å": [1.852, 1.849, 1.844]}}, "biaxial_strain_on_(0 0 1)": {"strain_%": [-2.0, -1.0, 0.0, 1.0, 2.0], "stress_GPa": [-9.62, -4.6, 0.0, 4.2, 8.04], "volume_change_per_unit_strain": 1.22, "defect": {"change_in_formation_energy_meV": [-65, -15, 0, -19, -88], "mean_distance_from_N_to_its_3_nearest_Co_Å": [1.858, 1.852, 1.849, 1.846, 1.853]}}, "uniaxial_stress_along_[1 0 0]": {"strain_%": [-1.0, 0.0, 1.0], "stress_GPa": [-3.31, 0.0, 3.02], "volume_change_per_unit_strain": 0.44, "defect": {"change_in_formation_energy_meV": [-8, 0, -7], "mean_distance_from_N_to_its_3_nearest_Co_Å": [1.85, 1.849, 1.847]}}}, "run_times": ["PBEsol relaxation, in our DFT code (128 atoms): 35 s on 32 vCPUs (AMD EPYC).", "PBEsol relaxation and search for lower states of the perfect supercell, in our DFT code (128 atoms): 134 s on 32 vCPUs (Intel Xeon).", "PBEsol relaxation and search for lower states, in our DFT code (128 atoms): 254 s on 32 vCPUs (AMD EPYC).", "PBEsol relaxations and searches for lower states under strain of the perfect supercell, in our DFT code, 3 runs (128 atoms): 245 to 1,220 s each on 32 vCPUs (AMD EPYC, Intel Xeon).", "PBEsol relaxations and searches for lower states under strain, in our DFT code, 3 runs (128 atoms): 660 to 1,953 s each on 32 vCPUs (AMD EPYC, Intel Xeon).", "PBEsol relaxations and searches for lower states under strain, in our DFT code, in which at least one calculation stopped for want of memory, 2 runs (128 atoms): 404 to 609 s each on 32 vCPUs (AMD EPYC, Intel Xeon).", "r²SCAN relaxation and search for lower states of the perfect supercell, in our DFT code (128 atoms): 139 s on 32 vCPUs (AMD EPYC).", "r²SCAN relaxation and search for lower states, in our DFT code (128 atoms): 1,040 s on 32 vCPUs (AMD EPYC).", "RPBE relaxation and search for lower states of the perfect supercell, in our DFT code (128 atoms): 175 s on 32 vCPUs (Intel Xeon).", "RPBE relaxation and search for lower states, in our DFT code (128 atoms): 420 s on 32 vCPUs (Intel Xeon)."]}